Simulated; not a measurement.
{"formula": "TiV2C2", "space_group": "Immm", "property": "plasma frequency and Fermi velocity", "method": {"name": "r²SCAN", "program": "The DFT code and BoltzTraP2 26.3.1", "known_error": "In our tests on 28 metals, its plasma frequencies missed the measured ones by 13% in the median and were mostly too high, most of all in the magnets Fe and FeSn, at 1.7 and 2.6 times the measured."}, "notes": ["BoltzTraP2 interpolated the bands from 4232 irreducible k-points. The sums over the Fermi surface are at 300 K, without spin–orbit coupling. The plasma frequency is Drude's, unscreened. All electrons are taken to have one mean free path λ, which isn't calculated. Correlations that make electrons heavier are left out."], "structure": {"cell": {"a": 2.996, "b": 4.008, "c": 9.201}, "sites": [["Ti", "2a", 0, 0, 0], ["V", "4i", 0, 0, 0.3107], ["C", "4j", 0.5, 0, 0.1653]], "relaxed_in": "r²SCAN", "starting_structure": "a calculated one from the Alexandria database"}, "values": {"plasma_frequency_eV": 3.61, "rms_fermi_velocity_1e5_m_per_s": 3.95, "resistivity_times_mean_free_path_1e-16_ohm_m2": 15.7, "lowest_plasma_frequency_eV": 2.2, "highest_plasma_frequency_eV": 4.21, "resistivity_times_mean_free_path_along_best_axis_1e-16_ohm_m2": 11.6, "resistivity_times_mean_free_path_along_worst_axis_1e-16_ohm_m2": 34.7}, "ground_state": {"method": "r²SCAN", "program": "dft", "energy_above_hull_meV_per_atom": 13, "magnetic_order": "none"}, "notes_on_the_results": {"notes": ["The plasma frequency is 4.21 eV along a, 4.06 along b and 2.20 along c, with a root mean square of 3.61.", "The resistivity times λ is 11.6 × 10⁻¹⁶ Ω m² along b, 13.1 along a and 34.7 along c, with a harmonic mean of 15.7."]}, "run_times": {"this_property": ["r²SCAN single point with band energies, 5 runs (5 atoms, 960 k-points): from 8 s to 13 s (both of those: bands at 320 k-points) on 4 vCPUs (AMD EPYC), summing to 51 s.", "r²SCAN single point with band energies, 3 runs (5 atoms, 960 k-points): from 8 s (bands at 1,513 k-points) to 9 s (bands at 2,116 k-points) on 16 vCPUs (AMD EPYC), summing to 26 s.", "BoltzTraP2, band interpolation and Boltzmann transport, 3 runs (5 atoms, 4 bands): from 4 s (221 irreducible k-points) to 11 s (1,513 irreducible k-points) on 4 vCPUs (AMD EPYC), summing to 20 s.", "BoltzTraP2, band interpolation and Boltzmann transport (5 atoms, 4 bands, 4,232 irreducible k-points): 62 s on 32 vCPUs (AMD EPYC).", "Together these used 45 vCPU-minutes."]}}